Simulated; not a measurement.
{"formula": "La2MnSbO7", "space_group": "Imma", "property": "relaxed structure and formation energy", "method": {"name": "r²SCAN+U (U = 1.7 eV on Mn)", "program": "dft", "known_error": "On oxides and halides with a U in our tests, it missed measured formation enthalpies by 0.03 eV per atom and volumes by 1% on average. Its competing phases and elements may have used any of our builds. Put on one zero, their energies agreed within 0.13 meV per atom in nine of ten, but about one magnetic run in fifty ended in another state."}, "notes": ["A learned potential took the relaxation's first steps, and DFT finished it. No distortion of lower symmetry was looked for, except any that an order of spins or orbitals brings, so the crystal may be unstable against one.", "The values with spin–orbit coupling rest on a further run, with no atom moved and the spins started along c. All the others leave it out.", "The hull is built from a list of measured and predicted phases of these elements, in the same method. Most of those were relaxed by a learned potential and then loosely by DFT, which in a few left the potential's cell as it was.", "The energies of the metals with a U, and of O₂, F₂ and Cl₂, each have a shift that is fitted to measured formation enthalpies.", "A label such as La1 counts that element's sites, in the structure's order.", "Our list of phases has no other structure of this formula, so none was compared.", "In our tests on oxides, the gap in r²SCAN with a U missed measured ones by 0.5 eV on average, and was about as often too wide as too narrow.", "r²SCAN+U can choose the wrong magnetic order, or give one to a crystal that really has none."], "caution": "Some of these results are doubtful; see the notes after them.", "structure": {"cell": {"a": 7.314, "b": 7.611, "c": 10.661}, "sites": [["La", "4a", 0, 0, 0], ["La", "4c", 0.25, 0.25, 0.25], ["Mn", "4d", 0.25, 0.25, 0.75], ["Sb", "4b", 0, 0, 0.5], ["O", "4e", 0, 0.25, 0.1223], ["O", "4e", 0, 0.25, 0.4304], ["O", "4e", 0, 0.25, 0.822], ["O", "16j", 0.1986, 0.0387, 0.6237]], "relaxed_in": "r²SCAN+U (U = 1.7 eV on Mn)", "before_relaxation": {"source": "a guess, made by putting other elements into another crystal's structure, and relaxing or resizing it with learned potentials", "space_group": "Imma", "cell": {"a": 7.308, "b": 7.601, "c": 10.62}, "sites": [["La", "4a", 0, 0, 0], ["La", "4c", 0.25, 0.25, 0.25], ["Mn", "4d", 0.25, 0.25, 0.75], ["Sb", "4b", 0, 0, 0.5], ["O", "4e", 0, 0.25, 0.1226], ["O", "4e", 0, 0.25, 0.4295], ["O", "4e", 0, 0.25, 0.8222], ["O", "16j", 0.1987, 0.0399, 0.6241]]}}, "values": {"formation_energy_eV_per_atom": -2.803, "energy_above_hull_meV_per_atom": 28, "band_gap_eV": 0.2, "gap_is_direct": true, "least_direct_gap_eV": 0.2, "density_g_per_cm3": 6.34, "volume_Å3_per_atom": 13.49, "magnetic_order": "ferromagnetic", "kind_of_order_is_decided_in_this_method": false, "net_moment_μB_per_formula_unit": 4.0, "formation_energy_with_spin_orbit_eV_per_atom": -2.8, "band_gap_with_spin_orbit_eV": 0.21, "dimensions_of_bonding": 3, "is_polar": false, "nearest_neighbours_Å": {"Mn–O": 1.98, "Sb–O": 1.98, "La–O": 2.28}, "neighbours": {"La1 and La2": "8 O (2 at 2.28 to 2.31 and 6 at 2.59 to 2.69 Å, the nearest two 180° apart)", "Mn": "6 O (2 at 1.98 and 4 at 2.13 Å) [MnO₆ octahedron, angles 82 to 98°]", "Sb": "6 O (4 at 1.98 and 2 at 2.04 Å) [SbO₆ octahedron, angles 84 to 96°]", "O1": "4 La (2 at 2.28 and 2 at 2.31 Å)", "O2": "2 Sb at 2.04 Å (137° apart) and 2 La at 2.65 Å", "O3": "2 Mn at 1.98 Å (134° apart) and 2 La at 2.69 Å", "O4": "1 Sb at 1.98 Å, 1 Mn at 2.13 Å (Sb–O–Mn 131°) and 2 La at 2.59 and 2.60 Å"}, "shortest_distances_of_other_pairs_Å": {"La–La": 3.66, "La–Sb": 3.66, "Mn–Mn": 3.66, "La–Mn": 3.75, "Mn–Sb": 3.75, "Sb–Sb": 3.81}, "lowest_mixture_of_other_formulas": [{"formula": "La3SbO7", "space_group": "Cmcm", "share_of_atoms": 0.333, "formation_energy_eV_per_atom": -3.252, "structure_is_from": "the Materials Project"}, {"formula": "La3Mn2Sb3O14", "space_group": "R-3m", "share_of_atoms": 0.333, "formation_energy_eV_per_atom": -2.596, "structure_is_from": "the Materials Project"}, {"formula": "LaMn2O5", "space_group": "Pbam", "share_of_atoms": 0.242, "formation_energy_eV_per_atom": -2.631, "structure_is_from": "the Materials Project"}, {"formula": "LaSbO4", "space_group": "P2_1/c", "share_of_atoms": 0.091, "formation_energy_eV_per_atom": -2.679, "structure_is_from": "the Materials Project"}], "energy_above_that_mixture_meV_per_atom": 28}, "notes_on_the_results": {"notes": ["Another state ties with parallel spins, which are shown by convention.", "Through its 8 O, La1 shares edges with 6 La, 4 Mn and 2 Sb. Through its 8 O, La2 shares edges with 6 La, 2 Mn and 4 Sb. Through its 6 O, Mn shares edges with 6 La, and corners with 2 Mn (Mn–O–Mn 134°) and 4 Sb. Through its 6 O, Sb shares edges with 6 La, and corners with 4 Mn and 2 Sb (Sb–O–Sb 137°).", "The formation energy is relative to double hcp La, Mn's fitted energy, rhombohedral Sb and O₂'s fitted energy.", "The relaxed crystal is itself among the listed phases, one built by analogy with a form of Sm₂MnSbO₇.", "The magnetic order is undecided, since the lowest states are too close to rank with confidence.", "The gap depends on the order: in r²SCAN+U and on the same k-points, another state, with opposed spins and no net moment, has a gap that is 0.33 eV wider.", "Occupations of the d shells' natural orbitals, out of 1 for each spin, with U = 1.7 eV on Mn: Mn, majority 1.00 × 2, 0.99 × 2, 0.49 and minority 0.21, 0.14, 0.07, 0.06, 0.04.", "The electrons with a U may settle in several states, and this is the lowest that a search found in this cell.", "The band gap is direct, at Γ. Both edges of the gap belong to the majority spin.", "Spin–orbit coupling changes the gap by at most a third, and on average narrows the direct gaps by under a third of the least one, so the bands are taken not to be inverted by it."]}, "run_times": {"relaxation_and_ground_state": ["The learned potential PET-OMat, first guess at the structure, which DFT may not use (22 atoms): 9 s on 4 vCPUs (AMD EPYC).", "r²SCAN+U single point, 7 runs (22 atoms, spin-polarised): from 14 s (16 k-points, light settings) to 27 s (4×4×4 k-mesh, light settings) on 4 vCPUs (AMD EPYC), summing to 2.5 min.", "r²SCAN+U single point, 10 runs (spin-polarised): from 12 s (22 atoms, 48 k-points, light settings) to 36 s (44 atoms, 64 k-points) on 16 vCPUs (AMD EPYC), summing to 3.3 min.", "r²SCAN+U search for the lowest filling of the orbitals, 2 runs (22 atoms, 2×2×2 k-mesh, spin-polarised, light settings): 17 to 20 s each on 4 vCPUs (AMD EPYC).", "r²SCAN+U relaxation (22 atoms, 72 k-points, spin-polarised, 5 steps): 22 s on 16 vCPUs (AMD EPYC).", "r²SCAN+U single point with band energies, 3 runs (22 atoms, spin-polarised): from 12 s (48 k-points, bands at 12 k-points) to 29 s (128 k-points, bands at 72 k-points) on 16 vCPUs (AMD EPYC), summing to 57 s.", "r²SCAN+U+SOC single point with band energies, 2 runs (22 atoms, 48 k-points): 37 s (bands at 12 k-points) and 37 s (with a search for the band edges over many further k-points) on 16 vCPUs (AMD EPYC).", "Together these used 1.8 vCPU-hours."]}}